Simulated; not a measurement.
{"formula": "LiWBr6", "space_group": "C2/m", "property": "effective masses", "method": {"name": "r²SCAN+U+rVV10 without spin–orbit coupling or phonons, as the bare bands' conductivity masses, averaged over each edge's carriers at 300 K", "program": "The DFT code and BoltzTraP2 26.3.1"}, "notes": ["A carrier's mass is the harmonic mean over directions.", "The distance to the next band is the least at one k-point, among the states within 0.1 eV of the edge.", "Spin–orbit coupling on its heavy atoms can change the masses markedly.", "The moments are held in their order, which a real crystal may have lost at 300 K. Another order, even of nearly the same energy, can halve or double a heavy mass.", "These masses can depend strongly on the U, and with the same U two codes differed by a quarter in one of our tests. Real carriers in such a crystal may hop as small polarons, which are left out.", "The remaining notes are on the crystal's structure and ground state.", "The magnetic orders were compared without spin–orbit coupling, which is strong on W, and can change which is lowest.", "r²SCAN+U+rVV10 can choose the wrong magnetic order, or give one to a crystal that really has none."], "caution": "Some of these results are doubtful; see the notes after them.", "structure": {"cell": {"a": 6.624, "b": 11.197, "c": 6.55, "beta": 111.72}, "sites": [["Li", "2a", 0, 0, 0], ["W", "2d", 0, 0.5, 0.5], ["Br", "4i", 0.2728, 0, 0.7225], ["Br", "8j", 0.2397, 0.3412, 0.7463]], "relaxed_in": "r²SCAN+U+rVV10 (U = 3 eV on W)", "starting_structure": "a calculated one from the Alexandria database"}, "values": {"electron_mass_mₑ": 3.1, "electron_masses_by_direction_mₑ": {"at 5° from a": 1.2, "at 5° from the normal to the ab plane": 10, "along b": 36}, "electron_mass_within_layers_mₑ": 2.1, "electron_density_of_states_mass_mₑ": 6.0, "effective_density_of_conduction_states_at_300_K_per_cm3": 3.7e+20, "distance_to_the_next_conduction_band_of_its_spin_eV": 0.1, "hole_mass_mₑ": 3.4, "hole_masses_by_direction_mₑ": {"at 6° from the normal to the bc plane": 2.2, "along b": 3.3, "at 6° from c": 7.5}, "hole_mass_within_layers_mₑ": 3.4, "hole_density_of_states_mass_mₑ": 7.3, "effective_density_of_valence_states_at_300_K_per_cm3": 5e+20, "distance_to_the_next_valence_band_of_its_spin_eV": 0.06}, "ground_state": {"method": "r²SCAN+U+rVV10", "program": "dft", "energy_above_hull_meV_per_atom": 23, "magnetic_order": "antiferromagnetic"}, "notes_on_the_results": {"notes": ["The magnetic cell is twice as large as the crystal's primitive cell. That folds the bands, so the next band can be the same one, brought from another wavevector.", "The remaining notes are on the crystal's structure and ground state.", "The gap in r²SCAN+U+rVV10 may be too narrow, but a U on Mo or W can also open a gap in a crystal that is really a metal."], "on_the_method": {"known_error": "We have no test on magnets or on bands as narrow as its electrons' and holes', whose masses depend strongly on the functional and the U, and whose real carriers often hop as small polarons."}}, "run_times": {"this_property": ["r²SCAN+U+rVV10 single point with band energies, 5 runs (16 atoms, 96 k-points, spin-polarised): from 16 s (bands at 44 k-points) to 2.1 min (bands at 285 k-points) on 16 vCPUs, summing to 6.3 min.", "BoltzTraP2, band interpolation and Boltzmann transport (16 atoms, 22 bands, 554 irreducible k-points): 9 s on 4 vCPUs (Intel Xeon).", "Together these used 1.7 vCPU-hours."]}}